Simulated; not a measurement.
{"formula": "LaPdTl", "space_group": "P-62m", "property": "electric field gradients and quadrupole couplings", "method": {"name": "r²SCAN", "program": "dft", "known_error": "In our tests on 74 crystals, 83 quadrupole couplings of various elements lay typically 10% from the measured ones, and within 25% four times in five, though small ones can be far off."}, "notes": ["Spin–orbit coupling is left out, which can move the gradients at and beside Tl. In our tests it moved some heavy elements' by next to nothing, and Bi's in Bi₂Se₃ by over half."], "caution": "Some of these results are doubtful; see the notes after them.", "structure": {"cell": {"a": 7.977, "c": 4.021}, "sites": [["La", "3f", 0.409, 0, 0], ["Pd", "1a", 0, 0, 0], ["Pd", "2d", "1/3", "2/3", 0.5], ["Tl", "3g", 0.7428, 0, 0.5]], "relaxed_in": "r²SCAN", "starting_structure": "a measured one from the Crystallography Open Database"}, "values": {"sites": null}, "ground_state": {"method": "r²SCAN", "program": "dft", "energy_above_hull_meV_per_atom": 0, "magnetic_order": "none"}, "notes_on_the_results": {"notes": ["The gradients are for atoms at rest. Vzz is the tensor's principal value of largest size, in 10²¹ V/m², and η its asymmetry. C_Q is the size of eQVzz/h, for ¹³⁹La, which has spin 7/2 and Q = +206 mb (Stone, IAEA, INDC(NDS)-0833, 2021). A site's number counts its element's sites in the structure's order. None is given as a value, since a gradient at La didn't settle.", "The gradient at La didn't settle, since its Vzz of about −0.26 changes by 0.08 on a coarser mesh of k-points.", "Vzz at other sites: Pd1 +2.97, Pd2 +14.7, Tl −12.5.", "At another element's site that isn't called unsure, a coarser mesh of k-points may change the gradient by up to a quarter, or by 0.04 × 10²¹ V/m² where it is small."]}, "run_times": {"this_property": ["r²SCAN single point with electric field gradients (9 atoms, 2,420 k-points): 29 s on 16 vCPUs (AMD EPYC).", "r²SCAN single point with electric field gradients (9 atoms, 1,024 k-points): 50 s on 4 vCPUs (AMD EPYC).", "Together these used 11 vCPU-minutes."]}}